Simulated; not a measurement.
{"formula": "FeGeOTe", "space_group": "P2_12_12_1", "property": "magnetic ground state among collinear orders", "method": {"name": "r²SCAN", "program": "dft", "known_error": "On insulators without a U in our tests, it told rightly whether a magnet has a net moment or is an antiferromagnet in 124 of 135, missed measured ordered moments by 0.4 μB on average, and gave an order to 9 of 22 that really have none. Its competing phases and elements may have used any of our builds. Put on one zero, their energies agreed within 0.13 meV per atom in nine of ten, but about one magnetic run in fifty ended in another state."}, "notes": ["The moments are spins alone, and a site's is that within a sphere whose radius is about 0.4 of its atom's shortest bond.", "The values with spin–orbit coupling rest on a further run, with no atom moved and the spins started along c. All the others leave it out."], "caution": "Some of these results are doubtful; see the notes after them.", "structure": {"cell": {"a": 5.89, "b": 6.709, "c": 8.374}, "sites": [["Fe", "4a", 0.0305, 0.1964, 0.0041], ["Ge", "4a", 0.0632, 0.6468, 1.026], ["O", "4a", 0.2375, 0.4178, 1.0142], ["Te", "4a", 0.255, 0.0178, 0.749]], "relaxed_in": "r²SCAN", "starting_structure": "a calculated one from the Open Quantum Materials Database"}, "values": {"magnetic_order": "antiferromagnetic", "kind_of_order_is_decided_in_this_method": true, "net_moment_μB_per_formula_unit": 0.0, "site_moments_μB": {"Fe": [3.03, -3.03]}, "with_spin_orbit": {"sizes_of_spin_moments_μB": {"Fe": 3.03}}, "without_it_on_the_same_k_points": {"sizes_of_spin_moments_μB": {"Fe": 3.03}}, "list_of_orders": [{"order": "the ground state's order (spins opposed in all of the Fe–Fe pairs at 3.03 Å, none at 5.32 Å and all at 5.58 Å)", "energy_meV_per_magnetic_atom": -147}, {"order": "spins opposed in half of the Fe–Fe pairs at 3.03 Å, half at 5.32 Å and all at 5.58 Å", "energy_meV_per_magnetic_atom": -126}, {"order": "spins opposed in none of the Fe–Fe pairs at 3.03 Å, all at 5.32 Å and all at 5.58 Å", "energy_meV_per_magnetic_atom": -107}, {"order": "spins opposed in all of the Fe–Fe pairs at 3.03 Å, all at 5.32 Å and none at 5.58 Å", "energy_meV_per_magnetic_atom": -62}, {"order": "parallel spins", "energy_meV_per_magnetic_atom": 0}]}, "ground_state": {"method": "r²SCAN", "program": "dft", "energy_above_hull_meV_per_atom": 229}, "notes_on_the_results": {"notes": ["By their coarse meshes of k-points, the list's energies can be several meV off.", "Spins are opposed in all of the Fe–Fe pairs at 3.03 Å. The spins form alternating (100) layers, 2.9 Å apart. The pairs that Te bridges at over 140° are Fe–Te–Fe at 5.58 Å (175°), all opposed.", "This is the lowest state found from 21 collinear starts. The list's distances and energies, per Fe, are from rougher runs with fewer k-points, on one structure close to the final one. With the two compared states relaxed and with the full k-points, this state lies 129 meV per Fe below parallel spins. The list leaves out further states, from −32 up. In the list, the states at −126, −107 and 0 are metals.", "Without a U, the gap in r²SCAN of a compound with moments on an open d shell can be several times too narrow."]}}